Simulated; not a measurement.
{"formula": "YbZnIn", "space_group": "P6_3/mmc", "property": "surface energy and work function", "of": {"face": "(1 0 -1 0)", "termination": "ZnIn, with 2 Yb at 1.35 Å beneath it as cut"}, "method": {"name": "r²SCAN on a slab", "program": "dft", "known_error": "In our r²SCAN tests, work functions were 0.2 eV too low on average and up to 0.7 (37 faces of 16 crystals), and five elements' mean surface energies within 21% of measurement; compounds' are untested."}, "notes": ["The surface stress is rough: in our test on one face of a metal, it went from 0.8 to 1.9 N/m with the mesh and the thickness.", "The cut breaks 11.9 Yb–In (3.24 Å), 11.9 Yb–Zn (3.24 Å) and 11.9 Zn–In (2.71 Å) bonds per nm², for the two new faces together.", "The slab is bare and stoichiometric. A learned potential (PET-OMat) chose its cut and starting positions, from which r²SCAN relaxed it, with its middle held. A reconstruction may have been missed, and no other thickness was tried.", "The values leave out spin–orbit coupling.", "The remaining notes are on the crystal's structure and ground state.", "A real form can lie above another if it is made at high pressure or temperature. DFT can also misrank two forms, as r²SCAN puts rutile above anatase, and hcp Co above bcc.", "r²SCAN binds trivalent Yb too weakly, by about 0.6 eV for each Yb atom beyond its usual error, and divalent YbCl₂ by 0.4, in our tests against measurement. It also puts Yb's filled 4f levels too high, which narrows the gap of a compound of divalent Yb or closes it."], "caution": "Some of these results are doubtful; see the notes after them.", "values": {"surface_energy_J_per_m2": 1.34, "work_function_eV": 4.55, "tensile_surface_stress_averaged_over_directions_N_per_m": 1.6, "outer_atoms_move_out_from_slab_middle_A": {"Zn": 0.03, "In": 0.18}}, "structure": {"cell": {"a": 4.691, "c": 7.139}, "sites": [["Yb", "2a", 0, 0, 0], ["Zn", "2c", "1/3", "2/3", 0.25], ["In", "2d", "1/3", "2/3", 0.75]], "relaxed_in": "r²SCAN", "starting_structure": "a calculated one from the Materials Project", "slab": {"atoms": 24, "thickness_A": 16.2, "surface_cell": {"a": 4.69, "b": 7.14, "gamma": 90.0}}}, "ground_state": {"method": "r²SCAN", "program": "dft", "energy_above_hull_meV_per_atom": 13, "magnetic_order": "none"}, "notes_on_the_results": {"notes": ["Relaxed in a learned potential, the crystal itself gains a little by distorting, which may have lowered this surface energy by up to 0.11 J/m².", "The remaining notes are on the crystal's structure and ground state.", "The crystal lies 13 meV per atom above another structure of this formula, one from OQMD in space group Pnma.", "Spin–orbit coupling takes the ground state's density of states at the Fermi level from 0.68 to 1.12 per eV per atom. So large a change may come from a sharp peak, and is then unreliable."]}, "run_times": {"this_property": ["The learned potential PET-OMat, first guess at the structure, which DFT may not use (6 atoms): 10 s on 4 vCPUs (AMD EPYC).", "The learned potential PET-OMat, screening and relaxations of candidate slabs, 4 runs (at most 112 atoms): from 30 s (1 face) to 3.1 min (13 faces) on 16 vCPUs (AMD EPYC), summing to 5.4 min.", "r²SCAN relaxation in a fixed cell, 4 runs (cell with vacuum): from 24 s (12 atoms, 64 k-points, 4 steps) to 96 s (48 atoms, 20 k-points, 5 steps) on 16 vCPUs (AMD EPYC), summing to 3.2 min.", "r²SCAN single point, 5 runs: from 26 s (24 atoms, 84 k-points, cell with vacuum) to 69 s (48 atoms, 35 k-points, cell with vacuum) on 16 vCPUs (AMD EPYC), summing to 3.6 min.", "r²SCAN single point, 3 runs: from 19 s (6 atoms, 1,440 k-points) to 60 s (6 atoms, 1,536 k-points) on 4 vCPUs (AMD EPYC), summing to 1.9 min.", "Together these used 3.4 vCPU-hours.", "These runs were for 4 cuts of its faces together."]}}